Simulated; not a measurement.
{"formula": "Rb2PaUTe4", "space_group": "P2/m", "property": "magnetic ground state among collinear orders", "method": {"name": "r²SCAN+rVV10", "program": "dft", "known_error": "On compounds of Ce, Yb and the actinides in our tests, it told rightly whether a magnet has a net moment or is an antiferromagnet in 29 of 41, and gave moments to 30 of 43 that have no magnetic order. Its competing phases and elements may have used any of our builds. Put on one zero, their energies agreed within 0.13 meV per atom in nine of ten, but about one magnetic run in fifty ended in another state."}, "notes": ["The moments are spins alone, and a site's is that within a sphere whose radius is about 0.4 of its atom's shortest bond.", "A label such as Te1 counts that element's sites, in the structure's order.", "The values with spin–orbit coupling rest on a further run, with no atom moved and the spins started along c. All the others leave it out. A small change in an actinide's spin doesn't show that the coupling matters little.", "Few compounds of Pa have been made, so a missing competing phase is likelier than usual.", "A partly filled 5f shell has several states in r²SCAN, and a calculation can end in one that is up to 0.1 eV per atom above the lowest, with another gap and another ranking of the magnetic orders. In our tests, r²SCAN's volumes for metals with moments on uranium, plutonium or americium ran from 6% too small to 15% too large.", "The moments on protactinium and uranium are the spins alone, without the orbital moment, which opposes the spin and is usually as large or larger. The real moments on protactinium and uranium, and their order, may be quite different, and in many such metals they vanish.", "DFT can miss strong correlation in the 5f bands of protactinium and uranium, so the real states at the Fermi level may be quite different.", "r²SCAN+rVV10 can give a metal moments that are too large, or that the real one lacks, and can choose the wrong order."], "caution": "Some of these results are doubtful; see the notes after them.", "values": {"magnetic_order": "antiferromagnetic", "kind_of_order_is_decided_in_this_method": false, "net_moment_μB_per_formula_unit": 0.0, "site_moments_μB": {"Pa": [1.47, -1.47], "U": [2.78, -2.78], "Te1": [0.04, -0.04], "Te2": [0.04, -0.04]}, "with_spin_orbit": {"sizes_of_spin_moments_μB": {"Pa": 1.35, "U": 2.65}}, "without_it_on_the_same_k_points": {"sizes_of_spin_moments_μB": {"Pa": 1.48, "U": 2.79}}, "list_of_orders": [{"order": "spins opposed in none of the Pa–Pa pairs at 4.48 Å, none of the U–U pairs at 4.48 Å, none of the Pa–U pairs at 4.52 Å and half of the Pa–Pa pairs at 8.96 Å", "energy_meV_per_magnetic_atom": -1.2}, {"order": "the ground state's order (spins opposed in none of the Pa–Pa pairs at 4.48 Å, none of the U–U pairs at 4.48 Å, none of the Pa–U pairs at 4.52 Å and all of the Pa–Pa pairs at 8.96 Å)", "energy_meV_per_magnetic_atom": -1.1}, {"order": "parallel spins", "energy_meV_per_magnetic_atom": 0}, {"order": "Pa opposed to U (spins opposed in none of the Pa–Pa pairs at 4.48 Å, none of the U–U pairs at 4.48 Å, all of the Pa–U pairs at 4.52 Å and none of the Pa–Pa pairs at 8.96 Å)", "energy_meV_per_magnetic_atom": 65}, {"order": "spins opposed in all of the Pa–Pa pairs at 4.48 Å, none of the U–U pairs at 4.48 Å, half of the Pa–U pairs at 4.52 Å and none of the Pa–Pa pairs at 8.96 Å", "energy_meV_per_magnetic_atom": 89}]}, "structure": {"cell": {"a": 7.845, "b": 4.473, "c": 8.959, "beta": 106.51}, "sites": [["Rb", "1a", 0, 0, 0], ["Rb", "1e", 0.5, 0.5, 0], ["Pa", "1f", 0, 0.5, 0.5], ["U", "1g", 0.5, 0, 0.5], ["Te", "2m", 0.2351, 0, 0.7092], ["Te", "2n", 0.2606, 0.5, 0.2907]], "relaxed_in": "r²SCAN+rVV10", "starting_structure": "a calculated one from the Alexandria database"}, "ground_state": {"method": "r²SCAN+rVV10", "program": "dft", "energy_above_hull_meV_per_atom": 8}, "notes_on_the_results": {"notes": ["By their coarse meshes of k-points, the list's energies can be several meV off.", "The magnetic order is undecided, since the lowest states are too close to rank with confidence. One of them has a net moment of 5.0 μB per formula unit, and the values are for another. Spins are parallel out to 7.85 Å, and opposed in half of the Pa–Pa pairs at 8.95 Å and in half of the U–U pairs at 8.95 Å. The spins form alternating (001) layers, 8.6 Å apart.", "This is the lowest state found from 12 collinear starts. The list's distances and energies, per Pa or U atom, are from rougher runs with fewer k-points, on the structure relaxed from parallel spins. With the two compared states relaxed and with the full k-points, this state lies 1.2 meV per Pa or U atom below parallel spins. The order that is lowest in the list ends 0.7 meV per Pa or U atom above this one. The list leaves out further states, from +45 up.", "Spin–orbit coupling takes the ground state's density of states at the Fermi level from 0.29 to 0.37 per eV per atom."]}}